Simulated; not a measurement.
{"formula": "Bi4As2S3", "space_group": "P-3m1", "property": "electronic permittivity and Born charges", "method": {"name": "HSE06 perturbation theory, with the ions held, on the structure from r²SCAN+rVV10", "program": "dft", "known_error": "In our tests of HSE06 on 19 crystals without moments, the electronic permittivity was typically 2% from the measured one, and at worst 35% too low."}, "notes": ["Those differ slightly, which adds to the error of any difference between the runs, and can by itself fail a check.", "The structure's stability wasn't tested in HSE06.", "The remaining notes are on the crystal's structure and ground state.", "Without spin–orbit coupling, the gap in r²SCAN+rVV10 of a compound of Pb, Bi or Po can be far wider than the real one, as it is in PbTe and Bi₂Te₃.", "With spin–orbit coupling a gap in r²SCAN+rVV10 is usually too narrow, so it needn't be nearer the real one than the gap without."], "caution": "Some of these results are doubtful; see the notes after them.", "structure": {"cell": {"a": 4.109, "c": 16.239}, "sites": [["Bi", "2c", 0, 0, 0.3339], ["Bi", "2d", "1/3", "2/3", 0.1126], ["As", "2d", "1/3", "2/3", 0.7887], ["S", "1a", 0, 0, 0], ["S", "2d", "1/3", "2/3", 0.4179]], "relaxed_in": "r²SCAN+rVV10", "starting_structure": "a calculated one from the Alexandria database"}, "values": {"electronic_permittivity": null, "refractive_index": null, "principal_refractive_indices": null, "birefringence": null, "reflectance_below_the_gap": null, "electronic_polarisability_Å3_per_formula_unit": null, "electronic_permittivity_tensor": null, "born_charges_e": null}, "ground_state": {"method": "r²SCAN+rVV10", "program": "dft", "energy_above_hull_meV_per_atom": 60, "magnetic_order": "none"}, "notes_on_the_results": {"notes": ["The numbers that follow are only as calculated, and are too unsure to count as results. The response to a field didn't converge with the k-points of our usual mesh, and no finer one was run.", "Electronic permittivity ε∞, with the ions held: 26.86 in the plane of a and b and 12.73 along c, with a mean of 22.15. Well below the gap and above the vibrations, the mean gives a refractive index of 4.706, and the birefringence is 1.614, with the lower index for a field along c.", "Born charges in e, as means over directions: Bi1 +6.77 (principal values +3.17, +8.56 and +8.56), Bi2 +6.14 (principal values +3.14, +7.63 and +7.63), As −5.10 (principal values −6.34, −6.34 and −2.61), S1 −6.43 (principal values −7.51, −7.51 and −4.27), S2 −4.59 (principal values −6.10, −6.10 and −1.57).", "Where the gap without exact exchange is narrow or closed, as it is here, HSE06's electronic permittivity can be far off.", "Spin–orbit coupling closes the gap in r²SCAN+rVV10, so these values, which leave it out, may be far off.", "The remaining notes are on the crystal's structure and ground state.", "The crystal's relaxation moved far from the starting structure."]}, "run_times": {"this_property": ["HSE06 single point (9 atoms, 36 k-points): 14 s on 16 vCPUs (AMD EPYC).", "HSE06 DFPT permittivity and Born charges with their ground state (9 atoms, 36 k-points): 5.1 min on 32 vCPUs (AMD EPYC).", "r²SCAN DFPT permittivity and Born charges with their ground state (9 atoms, 36 k-points): 95 s on 4 vCPUs (AMD EPYC).", "r²SCAN DFPT permittivity and Born charges with their ground state (9 atoms, 144 k-points, 972-point k-mesh for the density and further k-points of its own for the field's response): 2.9 min on 16 vCPUs (AMD EPYC).", "Together these used 3.7 vCPU-hours."]}}